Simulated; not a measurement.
{"formula": "NaSiP", "space_group": "Cmcm", "property": "optical response and colour of a metal", "method": {"name": "r²SCAN", "program": "dft", "known_error": "In our tests on 21 metals, its reflectance near 633 nm missed the measured one by 4 percentage points in the median, but by 19 to 28 in copper, TiN and AuAl₂, and in an earlier test by 38 in VN."}, "notes": ["The spectrum is that of independent particles, without local fields or spin–orbit coupling. The free electrons' damping isn't calculated, but taken as 0.1 eV. The transitions between bands are smeared by 0.1 eV, and their lifetimes, which would smooth peaks and dips, are left out.", "A reflectance is a flat surface's at normal incidence, and the colour is that of its mirror reflection in daylight. They and ε are means over polarisations. The film is free-standing and has that mean ε, and the sunlight is AM1.5G. The sphere is far smaller than the wavelength, and a value for a range is a mean over photon energy."], "caution": "Some of these results are doubtful; see the notes after them.", "values": {"unscreened_plasma_energy_of_free_electrons_eV": null, "polarisation_of_plasmon_and_onset": "none, as they are those of the mean ε", "lowest_plasmon_eV": null, "interband_onset_eV": null, "reflectance_percent": {"450 nm": 29, "550 nm": 25, "633 nm": 24, "650 nm": 23}, "permittivity_at_633_nm": {"ε1": 8.6, "ε2": 1.3}, "interband_ε2": {"0.5 eV": 23, "0.75 eV": 6.6, "1 eV": 1.9, "1.25 eV": 1.2, "1.5 eV": 0.76, "2 eV": 1.3, "3 eV": 3.1, "5 eV": 14}, "colour_CIELAB": {"L*": 57, "a*": 0, "b*": -6, "C*": 6}, "sunlight_absorbed_by_an_opaque_piece_percent": 71, "daylight_through_a_10_nm_film_percent": 74, "width_of_hyperbolic_range_eV": 0.5, "absorption_of_a_small_sphere_in_water_um2_per_um3": {"400 to 700 nm": 2.7, "700 to 1350 nm": 6.7}, "mean_interband_ε2_from_800_to_2500_nm": 5.1}, "structure": {"cell": {"a": 3.519, "b": 15.875, "c": 4.297}, "sites": [["Na", "4c", 0, 0.1815, 0.25], ["Si", "4c", 0, 0.9607, 0.25], ["P", "4c", 0, 0.3714, 0.25]], "relaxed_in": "r²SCAN", "starting_structure": "a calculated one from the Alexandria database"}, "ground_state": {"method": "r²SCAN", "program": "dft", "energy_above_hull_meV_per_atom": 43, "magnetic_order": "none"}, "notes_on_the_results": {"notes": ["In this method it is a semimetal, whose few free carriers depend on how the Fermi level is smeared. Their plasma energy comes out about 0.7 eV (0.6 along a, 0.3 along b and 0.9 along c), which is too rough to count as a value, and the plasmon gets none either.", "Up to 8 eV, the mean ε₂ of the transitions between bands has a local peak of 19 at 4.7 eV. It is already over 1 at 0.3 eV, the lowest energy that is looked at, so no onset is given. But it falls under 1 higher up. Counting only energies below 5 eV, it stays there longest from 1.35 eV, and that stretch ends at 1.89 eV.", "At 633 nm, by axis, ε is 11 + 0.34i along a, 11 + 2.1i along b and 4.1 + 1.4i along c. Depending on the polarisation, it reflects 29% along a, 29% along b and 13% along c, a contrast of 16 points.", "Between 0.5 and 5 eV, a small sphere of it in water absorbs with its most prominent peak at 1.24 eV, where its cross-section for each volume is 13 μm² per μm³ and ε is −2.8 + 3.2i for the polarisation that absorbs most. By 5 eV that cross-section has risen further, to 32. The sphere's plasmon needs ε₁ near −3.5 and a small ε₂.", "From 0.70 eV to 1.20 eV the crystal is hyperbolic: ε₁ is negative for one polarisation and positive for another, and in both larger in size than ε₂. The loss matters least at 0.88 eV, where ε is 7.2 + 0.85i along a, 8.4 + 0.21i along b and −15 + 8.1i along c. Its lower end is set by the negative ε₁, and just beyond it ε is −28 + 29i along c. Its upper end is set by the negative ε₁, and just beyond it ε is −3.2 + 3.3i along c.", "The remaining notes are on the crystal's structure and ground state.", "The ground state's bands, in r²SCAN, touch or overlap only slightly, and that functional can close a real gap."]}, "run_times": {"this_property": ["r²SCAN single point with independent-particle optics (6 atoms, 480 k-points, 240-point k-mesh for the optics, 54 bands, k·p interpolation between the k-points): 28 s on 4 vCPUs (Intel Xeon)."]}}